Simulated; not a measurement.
{"formula": "Na2HfSi4O11", "space_group": "C2/c", "property": "band gap", "method": {"name": "HSE06, without phonons or spin–orbit coupling, but for the values that name the coupling", "program": "dft"}, "notes": ["The change that spin–orbit coupling makes to the gap is from HSE06 made self-consistent with it.", "Coordinates of k are in the reciprocal axes of the conventional cell."], "structure": {"cell": {"a": 11.028, "b": 10.086, "c": 8.575, "beta": 100.38}, "sites": [["Na", "4e", 0, 0.5761, 0.25], ["Na", "4e", 0, 0.8949, 0.25], ["Hf", "4c", 0.25, 0.25, 0], ["Si", "8f", 0.0497, 0.2826, 0.4275], ["Si", "8f", 0.236, 0.0705, 0.3592], ["O", "4e", 0, 0.3407, 0.25], ["O", "8f", 0.0566, 0.2677, 0.9687], ["O", "8f", 0.1152, 0.1401, 0.4142], ["O", "8f", 0.1427, 0.3984, 0.5058], ["O", "8f", 0.212, 0.0859, 0.8525], ["O", "8f", 0.2392, 0.3674, 0.8038]], "relaxed_in": "r²SCAN", "starting_structure": "a guess, made by putting other elements into another crystal's structure, and relaxing or resizing it with learned potentials"}, "values": {"band_gap_eV": 6.45, "gap_type": "indirect", "valence_top_at": "zone-boundary point k = (1, 0, 0)", "conduction_bottom_at": "Γ", "least_direct_gap_eV": 6.54, "least_direct_gap_at": "Γ", "band_gap_with_spin_orbit_eV": 6.45, "least_direct_gap_with_spin_orbit_eV": 6.54}, "ground_state": {"method": "r²SCAN", "program": "dft", "energy_above_hull_meV_per_atom": 0, "band_gap_eV": 5.33, "band_gap_with_spin_orbit_eV": 5.33, "magnetic_order": "none"}, "notes_on_the_results": {"on_the_method": {"known_error": "In our tests on 19 crystals other than halides to which it gave over 6 eV, HSE06 missed the measured gap, mostly an edge of absorption, by 0.65 eV on average, and was usually too narrow."}}, "run_times": {"this_property": ["HSE06 single point with band energies (36 atoms, 12 k-points, bands at 3 k-points): 15 s on 16 vCPUs (AMD EPYC).", "HSE06 single point (36 atoms, 8 k-points): 10 s on 16 vCPUs (AMD EPYC).", "HSE06+SOC single point (36 atoms, 8 k-points): 69 s on 16 vCPUs (AMD EPYC).", "Together these used 25 vCPU-minutes."]}}